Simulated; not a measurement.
{"formula": "Ga2O3", "space_group": "Pna2_1", "property": "lattice thermal conductivity", "of": {"temperature_K": 600}, "method": {"name": "the phonons' Boltzmann equation with three-phonon, four-phonon and isotope scattering, and wave-like tunnelling between branches, on forces from r²SCAN", "program": "The DFT code, phono3py 4.13 and FourPhonon 1.3, with our own scripts for the force constants", "known_error": "In our test of r²SCAN near 300 K on 7 crystals with such strongly damped phonons, it was typically a factor of 1.4 from the measured value, and mostly too low."}, "notes": ["The conductivity is a mean over directions, for the perfect lattice as it is at 0 K, whether or not that survives to this temperature.", "The force constants were fitted to the forces in 70 randomly displaced supercells, with Born charges found by perturbation theory with r²SCAN.", "The strongest bonds set the cubic forces' share, which says little of a loosely held atom.", "The carriers' medians are weighted by the heat that each mode carries, and that of the free path needn't be the product of the other two. These medians follow whichever modes still carry the heat, so more scattering can raise them.", "Branches are counted from the lowest at each wavevector.", "The phonons' mesh has 105 wavevectors, and a listed mode's share of the heat is that of all its equivalent wavevectors together. The modes nearest Γ also stand for the longer waves that the mesh misses, so their shares, and those of the lowest frequencies, depend on the mesh. The four-phonon rates are sampled at random, so the lifetime and share of a mode that is scattered mostly that way can be far off.", "Tunnelling between branches is in the conductivity, and is left out of the shares of the heat and of the medians.", "An element's sites are numbered in the order in which the structure lists them.", "Wavevectors q are in the reciprocal axes of the conventional cell.", "The remaining notes are on the crystal's structure and ground state.", "The gap in r²SCAN is typically 20 to 30% too narrow, by our tests."], "caution": "Some of these results are doubtful; see the notes after them.", "structure": {"cell": {"a": 5.043, "b": 8.671, "c": 9.285}, "sites": [["Ga", "4a", 0.1788, 0.0319, 0], ["Ga", "4a", 0.1785, 0.3483, 0.2023], ["Ga", "4a", 0.1875, 0.6617, 0.013], ["Ga", "4a", 0.1922, 0.3493, 0.7907], ["O", "4a", 0.021, 0.1675, 0.1422], ["O", "4a", 0.0221, 0.4881, 0.637], ["O", "4a", 0.0272, 0.8247, 0.1306], ["O", "4a", 0.1509, 0.0019, 0.4075], ["O", "4a", 0.1508, 0.6708, 0.375], ["O", "4a", 0.1536, 0.3409, 0.4018]], "relaxed_in": "r²SCAN", "starting_structure": "a calculated one from the Materials Cloud three-dimensional crystals database, as copied in the data set Massive Atomic Diversity"}, "values": {"conductivity_W_per_m_K": 2.0, "conductivity_by_axis_W_per_m_K": {"a": 2.4, "b": 2.0, "c": 1.6}, "isotopically_pure_conductivity_W_per_m_K": 2.0, "conductivity_in_100_nm_grains_W_per_m_K": 1.8, "conductivity_by_axis_within_one_100_nm_grain_W_per_m_K": {"a": 2.2, "b": 1.8, "c": 1.6}, "frequency_below_which_heat_is_carried_in_100_nm_grains_cm-1": {"50%": 62, "90%": 283}, "percent_of_heat_by_the_lowest_three_branches_in_100_nm_grains": 62, "lattice_thermal_diffusivity_mm2_per_s": 0.53, "isochoric_heat_capacity_MJ_per_m3_K": 3.74, "heat_carriers": {"median_free_path_nm": 8.9, "median_speed_km_per_s": 3.1, "median_lifetime_ps": 2.5, "percent_of_heat_capacity_that_carries_half_the_heat": 0.38}, "frequency_below_which_heat_is_carried_cm-1": {"50%": 59, "90%": 259}, "percent_of_heat_by_frequency_cm-1": {"0 to 50": 34, "50 to 100": 37, "100 to 150": 6, "150 to 200": 8, "200 to 250": 6, "250 to 300": 3, "300 to 350": 2, "350 to 400": 1, "400 to 450": 1, "over 450": 4}, "percent_of_heat_by_branch": {"1": 20, "2": 36, "3": 10, "4": 2, "5": 2, "6": 1, "7 to 120": 29}, "modes_that_carry_the_most_heat": [{"branch": 2, "at": "q = (0, 1/5, 0)", "equivalent_wavevectors": 2, "frequency_cm-1": 31, "speed_km_per_s": 4.0, "lifetime_ps": 18, "percent_of_heat": 8.0}, {"branch": 2, "at": "q = (1/7, 0, 0)", "equivalent_wavevectors": 2, "frequency_cm-1": 38, "speed_km_per_s": 3.9, "lifetime_ps": 12, "percent_of_heat": 7.5}, {"branch": 3, "at": "q = (0, 1/5, 0)", "equivalent_wavevectors": 2, "frequency_cm-1": 53, "speed_km_per_s": 6.6, "lifetime_ps": 3.7, "percent_of_heat": 4.7}, {"branch": 3, "at": "q = (1/7, 0, 0)", "equivalent_wavevectors": 2, "frequency_cm-1": 69, "speed_km_per_s": 6.7, "lifetime_ps": 2.2, "percent_of_heat": 3.9}, {"branch": 2, "at": "q = (1/7, 1/5, 1/3)", "equivalent_wavevectors": 8, "frequency_cm-1": 61, "speed_km_per_s": 3.0, "lifetime_ps": 2.8, "percent_of_heat": 3.5}, {"branch": 2, "at": "q = (1/7, 1/5, 0)", "equivalent_wavevectors": 4, "frequency_cm-1": 43, "speed_km_per_s": 3.6, "lifetime_ps": 4.2, "percent_of_heat": 3.5}, {"branch": 1, "at": "q = (1/7, 0, 0)", "equivalent_wavevectors": 2, "frequency_cm-1": 29, "speed_km_per_s": 3.1, "lifetime_ps": 8.8, "percent_of_heat": 3.2}, {"branch": 2, "at": "q = (0, 0, 1/3)", "equivalent_wavevectors": 2, "frequency_cm-1": 42, "speed_km_per_s": 3.3, "lifetime_ps": 4.8, "percent_of_heat": 2.9}], "heat_capacity_weighted_anharmonic_linewidth_percent_of_frequency": 7.2, "that_linewidth_without_four_phonon_scattering_percent": 4.0, "cubic_forces_at_classical_thermal_displacements_percent_of_harmonic": 19, "four_phonon_percent_of_heat_carrying_phonons_scattering": 31, "tunnelling_percent_of_conductivity": 55}, "ground_state": {"method": "r²SCAN", "program": "dft", "energy_above_hull_meV_per_atom": 16, "magnetic_order": "none"}, "notes_on_the_results": {"notes": ["The conductivity would be 32% higher without four-phonon scattering, and unchanged in the relaxation-time approximation.", "Our own correction for the longest sound waves, which phono3py's mesh samples poorly, gives 8% of the conductivity.", "The grains' walls are taken to scatter every phonon. The conductivity in grains includes 1.1 W/(m K) of tunnelling, which was calculated again with the walls' scattering added to the modes' widths. The values by axis within one grain include tunnelling.", "Tunnelling isn't calculated again for the mean values without four-phonon scattering and with one isotope of each element, but is held at 1.1 W/(m K).", "By the fitted force constants, the lowest optical mode at Γ is 79 cm⁻¹, moving the atoms mostly along a, with 73% of its kinetic energy on Ga (22% on Ga1 and 19% on Ga3) and 27% on O; and the lowest mode of the waves that double the cell, at q = (0, 0, 1/2), is 51 cm⁻¹, moving the atoms mostly along a, with 75% of its kinetic energy on Ga (20% on Ga1 and 19% on Ga2) and 25% on O. A mode can be low because its atoms are heavy, so these shares needn't show which atom is held most loosely.", "At 600 K its phonons are strongly damped. Heat then also shifts their frequencies, which is left out, and can change the value by a third or more.", "A separate calculation of its harmonic spectrum, by frozen waves, found no imaginary mode at its own wavevectors.", "The remaining notes are on the crystal's structure and ground state.", "The crystal lies 16 meV per atom above another structure of this formula, a measured one (COD 2004987) in space group C2/m."]}, "run_times": {"this_property": ["Drawing of randomly displaced supercells: 7 s on 4 vCPUs (AMD EPYC).", "r²SCAN single point, 74 runs: from 12 s (200 atoms, 1 k-point) to 57 s (200 atoms, 6 k-points) on 16 vCPUs (AMD EPYC), summing to 32 min.", "r²SCAN DFPT permittivity and Born charges with their ground state (40 atoms, 24 k-points, further k-points of its own for the field's response): 74 s on 16 vCPUs (AMD EPYC).", "phono3py and FourPhonon, phonon Boltzmann transport with three-phonon scattering and randomly sampled four-phonon processes, after a fit of force constants to given forces (40 atoms, 105 three-phonon q-points): 12 min on 16 vCPUs (Intel Xeon).", "Together these used 12 vCPU-hours."]}}